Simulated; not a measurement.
{"material": "amorphous Si₆₀La₁₉Al₁₁B₁₀ oxynitride with 53% N", "family": "silicate glasses and oxynitrides", "design": {"base": "Si", "second": "Al", "second_percent": 11, "third": "La", "third_percent": 19, "fourth": "B", "fourth_percent": 10, "nitrogen": 53}, "nominal_atomic_percent": {"Al": 4.54, "B": 4.13, "La": 7.84, "N": 31.13, "O": 27.6, "Si": 24.76}, "method": "One cell of this glass, which learned potentials quenched from the melt and DFT then relaxed. One cell's values scatter about the glass's. Springs kept the hot anions from pairing. So fast a quench leaves more disorder than a real glass has, and the composition may really crystallise or unmix. VASP then calculated the cells in r²SCAN+rVV10 at one k-point, without spin. A cell counts as relaxed if no force is over 0.15 eV/Å. A learned potential proposes how the ions follow a strain or a field, and directions in which it slides are pinned. That can leave one cell's modulus a fifth too high. The moduli are Voigt's averages, an upper bound. Neighbours are counted within 1.32 times the cation's usual distance to its three nearest anions, and their means are over the cations. The mean bond length averages each kind of bond's median. The formation energy is from the elements' crystals and molecules, whose runs had their own cutoff and k-meshes, with no correction. The electrons' responses are plain r²SCAN's. The spectrum is of independent electrons on a finer mesh, with the empty bands raised by HSE06's shift. Tauc's line is fitted where α is 30,000 to 200,000 per cm, and no gap is given where it ends well below the cells' lowest transitions. The index is at 633 nm, from ε∞ in a finite field, with that spectrum's dispersion.", "check_against_measurements": {"summary": "Against measurements on dense films and bulk glasses of oxides and oxynitrides, this method's mean error, and its root-mean-square error in a change, were: density 1% low and 5% (45 cases); Young's modulus 18% low and 21% (29 cases); index 1% high and 3% (34 cases); dielectric constant κ 3% low and 37% (76 cases); Tauc gap 13% low and 23% (31 cases, and 1 with no value). Over amorphous materials of all sorts, they were 1% high and 2% for 50 bond lengths, and 1% high and 13% for 53 coordination numbers. No formation energy or thermal conductivity was compared.", "properties": {"density": {"bar": "met", "least_change_taken_as_resolved": "12%"}, "Young's modulus": {"bar": "missed, with an error in a change of 21% (23% among films), against a bar of 11% and 64% for predicting no change", "least_change_taken_as_resolved": "26%"}, "refractive index": {"bar": "missed, with an error in a change of 4.1% among films, against a bar of 3.5% and 19% for predicting no change", "least_change_taken_as_resolved": "7%"}, "dielectric constant κ": {"bar": "missed, with an error in a change of 37% (45% among films), against a bar of 15% and 90% for predicting no change", "least_change_taken_as_resolved": "45%"}, "Tauc gap": {"bar": "missed, with an error in a change of 23%, against a bar of 9% and 39% for predicting no change", "least_change_taken_as_resolved": "26%"}, "mean bond length": {"bar": "missed, with an error in a change of 2.7% among films, against a bar of 2% and 22% for predicting no change", "least_change_taken_as_resolved": "4%"}, "mean coordination number": {"bar": "missed, with an error in a change of 13% (15% among films), against a bar of 10% and 69% for predicting no change", "least_change_taken_as_resolved": "17%"}}}, "atoms_in_the_cell": {"Al": 4, "B": 4, "La": 8, "N": 30, "O": 27, "Si": 24}, "density_g_per_cm3": 3.741, "youngs_modulus_gpa": 127.018, "mean_coordination": 4.525, "mean_bond_length_angstrom": 1.979, "formation_energy_ev_per_atom": -2.078, "static_dielectric_constant": 11.72, "refractive_index": 1.932, "tauc_gap_ev": 4.59, "bulk_modulus_gpa": 104.295, "shear_modulus_gpa": 48.965, "electronic_dielectric_constant": 3.63, "hse06_gap_between_levels_at_gamma_ev": 3.703, "failures": [], "structure_from_the_learned_potential": {"cubic_cell_side_angstrom": 10.712, "positions_angstrom": {"Al": [[8.551, 1.757, 8.111], [10.436, 10.487, 1.467], [1.733, 5.01, 2.355], [3.744, 8.685, 8.874]], "B": [[4.588, 5.31, 2.671], [5.243, 0.704, 6.646], [7.471, 0.67, 5.899], [0.627, 8.994, 10.04]], "La": [[1.168, 3.192, 9.533], [5.167, 7.992, 1.033], [9.177, 6.952, 6.458], [3.729, 7.311, 5.084], [8.546, 5.679, 10.503], [3.435, 3.351, 5.134], [2.084, 0.123, 6.64], [5.381, 1.045, 9.534]], "N": [[7.998, 3.594, 3.613], [7.061, 0.744, 4.494], [2.25, 0.846, 4.28], [3.332, 5.122, 3.335], [2.628, 8.799, 7.513], [4.167, 1.41, 6.697], [6.969, 7.805, 7.391], [0.125, 4.053, 3.173], [8.753, 0.784, 6.565], [5.599, 8.921, 5.07], [10.532, 9.163, 7.109], [4.311, 2.845, 0.18], [4.644, 7.14, 9.12], [0.059, 1.328, 2.495], [0.77, 10.171, 10.636], [6.449, 0.07, 6.816], [0.909, 6.578, 6.873], [0.771, 7.842, 9.377], [9.603, 3.075, 0.618], [9.442, 4.09, 5.925], [1.9, 6.556, 0.915], [5.031, 5.417, 1.302], [8.865, 9.968, 1.016], [1.507, 3.783, 6.966], [7.305, 1.525, 1.822], [1.666, 3.417, 1.215], [3.706, 5.452, 6.859], [10.535, 10.447, 4.702], [2.823, 0.769, 1.337], [2.435, 5.452, 9.054]], "O": [[1.887, 8.728, 4.906], [6.962, 3.737, 0.227], [9.151, 5.863, 4.134], [5.212, 4.62, 9.246], [5.775, 3.003, 4.121], [7.017, 7.538, 10.169], [0.932, 9.088, 2.434], [0.334, 2.131, 5.358], [6.762, 9.465, 2.651], [0.067, 5.296, 9.944], [3.678, 2.423, 2.857], [7.89, 1.586, 9.765], [9.983, 8.073, 4.085], [3.314, 9.291, 10.498], [2.655, 0.897, 9.321], [9.494, 6.702, 1.626], [1.002, 6.614, 3.19], [8.257, 9.147, 5.654], [6.087, 10.307, 0.414], [4.656, 0.007, 3.292], [7.36, 2.886, 7.48], [5.361, 9.436, 8.793], [8.364, 5.304, 8.04], [5.698, 5.608, 3.658], [10.182, 2.481, 7.994], [6.928, 4.919, 5.803], [3.374, 8.039, 2.672]], "Si": [[7.119, 2.105, 3.421], [1.076, 8.109, 7.583], [9.477, 4.237, 4.167], [5.298, 4.213, 0.154], [7.387, 10.46, 1.41], [1.326, 6.311, 10.08], [7.959, 4.244, 6.901], [2.431, 10.666, 10.628], [0.059, 2.916, 1.859], [1.91, 7.668, 2.149], [3.136, 2.513, 1.295], [4.128, 5.647, 8.554], [3.304, 0.794, 2.995], [6.612, 4.426, 4.278], [2.007, 5.37, 7.312], [0.566, 9.063, 4.107], [6.169, 7.927, 8.834], [10.016, 6.779, 3.093], [6.004, 10.101, 3.94], [8.042, 2.44, 0.499], [0.002, 3.165, 6.562], [9.571, 10.095, 6.09], [0.587, 1.128, 4.087], [6.714, 9.042, 6.324]]}}, "structure_relaxed_by_dft": {"cubic_cell_side_angstrom": 10.737, "positions_angstrom": {"Al": [[8.583, 1.73, 8.141], [10.448, 10.522, 1.476], [1.739, 5.023, 2.358], [3.753, 8.721, 8.893]], "B": [[4.598, 5.315, 2.677], [5.243, 0.715, 6.648], [7.494, 0.687, 5.91], [0.591, 9.015, 10.068]], "La": [[1.187, 3.212, 9.549], [5.195, 8.035, 1.027], [9.191, 6.97, 6.453], [3.748, 7.335, 5.106], [8.567, 5.682, 10.534], [3.424, 3.358, 5.145], [2.07, 0.128, 6.651], [5.397, 1.047, 9.562]], "N": [[8.019, 3.605, 3.624], [7.095, 0.754, 4.5], [2.259, 0.841, 4.277], [3.343, 5.134, 3.343], [2.626, 8.83, 7.535], [4.163, 1.425, 6.73], [6.973, 7.821, 7.396], [0.127, 4.062, 3.178], [8.774, 0.779, 6.577], [5.619, 8.948, 5.071], [10.557, 9.18, 7.122], [4.336, 2.851, 0.18], [4.646, 7.165, 9.132], [0.045, 1.33, 2.508], [0.768, 10.184, 10.679], [6.46, 0.088, 6.816], [0.903, 6.596, 6.894], [0.761, 7.864, 9.398], [9.628, 3.087, 0.621], [9.47, 4.081, 5.943], [1.875, 6.564, 0.926], [5.05, 5.438, 1.309], [8.89, 9.995, 0.979], [1.503, 3.797, 6.994], [7.331, 1.53, 1.825], [1.673, 3.423, 1.218], [3.703, 5.476, 6.872], [10.569, 10.469, 4.721], [2.84, 0.777, 1.331], [2.437, 5.476, 9.079]], "O": [[1.893, 8.73, 4.918], [6.983, 3.743, 0.227], [9.182, 5.871, 4.156], [5.22, 4.649, 9.276], [5.787, 3.016, 4.136], [7.032, 7.534, 10.177], [0.932, 9.098, 2.448], [0.371, 2.134, 5.373], [6.79, 9.499, 2.655], [0.06, 5.315, 9.959], [3.682, 2.432, 2.858], [7.91, 1.585, 9.792], [10.013, 8.087, 4.11], [3.322, 9.316, 10.52], [2.632, 0.908, 9.358], [9.473, 6.724, 1.652], [0.997, 6.626, 3.199], [8.278, 9.158, 5.678], [6.109, 10.325, 0.421], [4.68, 0.022, 3.289], [7.404, 2.883, 7.512], [5.384, 9.457, 8.824], [8.388, 5.325, 8.064], [5.711, 5.616, 3.678], [10.231, 2.445, 8.008], [6.956, 4.916, 5.825], [3.386, 8.05, 2.663]], "Si": [[7.133, 2.112, 3.427], [1.076, 8.129, 7.602], [9.504, 4.242, 4.18], [5.315, 4.229, 0.16], [7.417, 10.49, 1.413], [1.323, 6.332, 10.106], [7.991, 4.247, 6.93], [2.424, 10.684, 10.661], [0.063, 2.923, 1.861], [1.908, 7.682, 2.156], [3.15, 2.525, 1.288], [4.131, 5.666, 8.574], [3.316, 0.796, 2.994], [6.634, 4.437, 4.294], [2.002, 5.389, 7.334], [0.571, 9.082, 4.125], [6.177, 7.932, 8.843], [10.036, 6.796, 3.11], [6.026, 10.137, 3.947], [8.069, 2.443, 0.499], [0.012, 3.16, 6.581], [9.591, 10.114, 6.106], [0.595, 1.124, 4.092], [6.722, 9.076, 6.342]]}}, "run_times": ["melt and quench on the learned potential PET-MAD-S 1.6 (with VASP's single points, to correct its pressure), 6 runs (97 to 102 atoms): 6,629 to 8,364 s each on 4 vCPUs (AMD EPYC).", "r²SCAN+rVV10 relaxation in VASP, 6 runs (97 to 102 atoms): 216 to 596 s each on 16 vCPUs (AMD EPYC, Intel Xeon).", "r²SCAN response to a field in VASP, 4 runs (97 to 102 atoms): 894 to 2,101 s each on 16 vCPUs (AMD EPYC, Intel Xeon).", "r²SCAN+rVV10 force constants in VASP, 4 runs (97 to 102 atoms): 785 to 806 s each on 16 vCPUs (AMD EPYC).", "r²SCAN+rVV10 elastic constants in VASP, 6 runs (97 to 102 atoms): 825 to 1,651 s each on 16 vCPUs (AMD EPYC).", "HSE06 levels in VASP, 4 runs (97 to 102 atoms): 147 to 437 s each on 16 vCPUs (AMD EPYC, Intel Xeon).", "r²SCAN optical spectrum in VASP, 4 runs (97 to 102 atoms): 871 to 1,036 s each on 16 vCPUs (AMD EPYC)."]}